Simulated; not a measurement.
{"formula": "Ce2CdZnAs2O2", "space_group": "P-4m2", "property": "relaxed structure and formation energy", "method": {"name": "r²SCAN", "program": "dft", "known_error": "On compounds other than oxides and halides in our tests, it missed measured formation enthalpies by 0.06 eV per atom and volumes by 1.6% on average. Its competing phases and elements may have used any of our builds. Put on one zero, their energies agreed within 0.13 meV per atom in nine of ten, but about one magnetic run in fifty ended in another state."}, "notes": ["A learned potential took the relaxation's first steps, and DFT finished it. No distortion of lower symmetry was looked for, except any that an order of spins or orbitals brings, so the crystal may be unstable against one.", "The hull is built from a list of measured and predicted phases of these elements, in the same method. Most of those were relaxed by a learned potential and then loosely by DFT, which in a few left the potential's cell as it was.", "A label such as O1 counts that element's sites, in the structure's order.", "Our list of phases has no other structure of this formula, so none was compared.", "r²SCAN leaves the 4f electron of trivalent Ce at the Fermi level, which can make an insulator a metal. A partly filled 4f shell has several states in r²SCAN, and a calculation can end in one that is up to 0.1 eV per atom above the lowest.", "Beside the open 4f shell of trivalent Ce, Eu or Yb, the gap in r²SCAN usually opens at the 4f levels, and was 4 to 8 times too narrow in our tests on five oxides.", "r²SCAN can choose the wrong magnetic order, or give one to a crystal that really has none.", "The moment on Ce is the spin alone, without the orbital moment, which opposes the spin and is usually larger."], "caution": "Some of these results are doubtful; see the notes after them.", "values": {"formation_energy_eV_per_atom": -1.972, "energy_above_hull_meV_per_atom": 18, "cohesive_energy_eV_per_atom": 4.71, "band_gap_eV": 0.26, "density_g_per_cm3": 6.82, "volume_Å3_per_atom": 19.47, "magnetic_order": "ferromagnetic", "kind_of_order_is_decided_in_this_method": false, "net_moment_μB_per_formula_unit": 2.0, "dimensions_of_bonding": 3, "is_polar": false, "nearest_neighbours_Å": {"Ce–O": 2.37, "Cd–As": 2.66, "Zn–As": 2.66}, "neighbours": {"Ce": "4 O at 2.37 Å and 4 As at 3.39 Å [1 more As at 4.06 Å]", "Cd": "4 As at 2.66 Å and 4 Zn at 2.92 Å [CdAs₄ tetrahedron, angles 101 to 114°]", "Zn": "4 As at 2.66 Å and 4 Cd at 2.92 Å [ZnAs₄ tetrahedron, angles 101 to 114°]", "As": "2 Cd at 2.66 Å, 2 Zn at 2.66 Å and 4 Ce at 3.39 Å", "O1": "4 Ce at 2.37 Å", "O2": "4 Ce at 2.37 Å"}, "shortest_distances_of_other_pairs_Å": {"Ce–Ce": 3.74, "Ce–Cd": 3.98, "Ce–Zn": 3.98}, "lowest_mixture_of_other_formulas": [{"formula": "CeCdAsO", "space_group": "P4/nmm", "share_of_atoms": 0.5, "formation_energy_eV_per_atom": -1.951, "structure_is_from": "the Materials Project"}, {"formula": "CeZnAsO", "space_group": "P4/nmm", "share_of_atoms": 0.5, "formation_energy_eV_per_atom": -2.029, "structure_is_by_analogy": true}], "energy_above_that_mixture_meV_per_atom": 18}, "structure": {"cell": {"a": 4.125, "c": 9.153}, "sites": [["Ce", "2g", 0, 0.5, 0.3722], ["Cd", "1a", 0, 0, 0], ["Zn", "1b", 0.5, 0.5, 0], ["As", "2g", 0, 0.5, 0.8157], ["O", "1c", 0.5, 0.5, 0.5], ["O", "1d", 0, 0, 0.5]], "relaxed_in": "r²SCAN", "before_relaxation": {"source": "a calculated one from the Open Quantum Materials Database", "space_group": "P-4m2", "cell": {"a": 4.177, "c": 9.132}, "sites": [["Ce", "2g", 0, 0.5, 0.3702], ["Cd", "1a", 0, 0, 0], ["Zn", "1b", 0.5, 0.5, 0], ["As", "2g", 0, 0.5, 0.8149], ["O", "1c", 0.5, 0.5, 0.5], ["O", "1d", 0, 0, 0.5]]}}, "notes_on_the_results": {"notes": ["Through its 4 As and 4 O, Ce shares faces with 4 Ce, edges with 4 Ce, 2 Cd and 2 Zn, and corners with 4 Ce, 4 Cd and 4 Zn. Through its 4 As, Cd shares edges with 4 Ce and 4 Zn, and corners with 8 Ce and 4 Cd (Cd–As–Cd 101°). Through its 4 As, Zn shares edges with 4 Ce and 4 Cd, and corners with 8 Ce and 4 Zn (Zn–As–Zn 101°).", "The formation energy is relative to fcc Ce, hcp Cd, hcp Zn, black As (not its usual form) and O₂ molecules.", "The magnetic order is undecided, since the lowest states are too close to rank with confidence.", "The gap depends on the order: in r²SCAN and on the same k-points, another state, with opposed spins and no net moment, has a gap that is 0.14 eV wider.", "Whether the band gap is direct is left open, since the calculated cell, of 32 atoms, is nearly 4 copies of a smaller one, whose bands it folds together."]}, "run_times": {"relaxation_and_ground_state": ["The learned potential PET-MAD, first guess at the structure, which DFT may not use (8 atoms): 9 s on 4 vCPUs (Intel Xeon).", "r²SCAN single point, 9 runs (spin-polarised): from 45 s (8 atoms, 64 k-points) to 3.0 min (8 atoms, 576 k-points) on 4 vCPUs (Intel Xeon), summing to 16 min.", "r²SCAN single point, 8 runs (spin-polarised): from 82 s (16 atoms, 108 k-points, light settings) to 18 min (32 atoms, 54 k-points, light settings) on 16 vCPUs, summing to 74 min.", "r²SCAN relaxation, 4 runs (spin-polarised): from 2.7 min (8 atoms, 294 k-points, 6 steps) to 77 min (32 atoms, 36 k-points, 8 steps) on 16 vCPUs (Intel Xeon), summing to 2.8 h.", "r²SCAN relaxation (32 atoms, 64 k-points, spin-polarised, 8 steps): 71 min on 32 vCPUs (Intel Xeon).", "r²SCAN single point (8 atoms, 196 k-points, light settings): 14 s on 4 vCPUs (Intel Xeon).", "r²SCAN relaxation, with its SCF unconverged, 2 runs (32 atoms, spin-polarised): 7.3 min (36 k-points) and 16 min (64 k-points) on 16 vCPUs (Intel Xeon).", "r²SCAN single point with band energies, 2 runs (32 atoms, 64 k-points, spin-polarised): 32 min (bands at 16 k-points) and 36 min (bands at 42 k-points) on 16 vCPUs (Intel Xeon).", "Together these used 129 vCPU-hours."]}}